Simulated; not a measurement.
{"formula": "C8H12N6O6", "space_group": "P2_1/c", "property": "electric field gradients and quadrupole couplings", "method": {"name": "r²SCAN+rVV10", "program": "dft", "known_error": "In our tests on 74 crystals, 83 quadrupole couplings of various elements lay typically 10% from the measured ones, and within 25% four times in five, though small ones can be far off."}, "notes": ["The gradients are for atoms at rest. Vzz is the tensor's principal value of largest size. A coupling is the size of eQVzz/h, for the isotope's tabulated quadrupole moment Q (Stone, IAEA, INDC(NDS)-0833, 2021). A site's number counts its element's sites in the structure's order.", "Our tests had no ²H, and no ¹⁴N in a molecule. Where water or a CH₃, NH₃ or NH₄ group turns, a measured coupling is an average, and can be far smaller."], "caution": "The crystal's structure or ground state is in some doubt; see the notes after the results.", "structure": {"cell": {"a": 3.478, "b": 9.424, "c": 17.15, "beta": 87.48}, "sites": [["C", "4e", 0.0122, 0.0808, 0.0738], ["C", "4e", 0.1473, 0.6473, 0.4958], ["C", "4e", 0.1497, 0.5675, 0.57], ["C", "4e", 0.2981, 0.0312, 0.3293], ["H", "4e", 0.1356, 0.5844, 0.7368], ["H", "4e", 0.0983, 0.6721, 0.8276], ["H", "4e", 0.3179, 0.1466, 0.2295], ["H", "4e", 0.3189, 0.5615, 0.9352], ["H", "4e", 0.4851, 0.1149, 0.4308], ["H", "4e", 0.4967, 0.2311, 0.3126], ["O", "4e", 0.0322, 0.1485, 0.1353], ["O", "4e", 0.2791, 0.7307, 0.9924], ["O", "4e", 0.2703, 0.6247, 0.6292], ["N", "4e", 0.1489, 0.5824, 0.7958], ["N", "4e", 0.3801, 0.146, 0.2866], ["N", "4e", 0.359, 0.0305, 0.4052]], "relaxed_in": "r²SCAN+rVV10", "starting_structure": "a measured one from the Crystallography Open Database"}, "values": {"sites": {"C1": {"Vzz_1e21_V_per_m2": 3.72, "asymmetry": 0.37}, "C2": {"Vzz_1e21_V_per_m2": 3.67, "asymmetry": 0.38}, "C3": {"Vzz_1e21_V_per_m2": 3.72, "asymmetry": 0.39}, "C4": {"Vzz_1e21_V_per_m2": 2.84, "asymmetry": 0.01}, "H1": {"Vzz_1e21_V_per_m2": 3.25, "asymmetry": 0.2, "isotope": "2H", "quadrupole_coupling_size_MHz": 0.225, "highest_NQR_line_MHz": 0.18}, "H2": {"Vzz_1e21_V_per_m2": 3.13, "asymmetry": 0.21, "isotope": "2H", "quadrupole_coupling_size_MHz": 0.217, "highest_NQR_line_MHz": 0.174}, "H3": {"Vzz_1e21_V_per_m2": 3.33, "asymmetry": 0.2, "isotope": "2H", "quadrupole_coupling_size_MHz": 0.23, "highest_NQR_line_MHz": 0.184}, "H4": {"Vzz_1e21_V_per_m2": 3.25, "asymmetry": 0.21, "isotope": "2H", "quadrupole_coupling_size_MHz": 0.224, "highest_NQR_line_MHz": 0.18}, "H5": {"Vzz_1e21_V_per_m2": 3.19, "asymmetry": 0.21, "isotope": "2H", "quadrupole_coupling_size_MHz": 0.22, "highest_NQR_line_MHz": 0.177}, "H6": {"Vzz_1e21_V_per_m2": 3.39, "asymmetry": 0.2, "isotope": "2H", "quadrupole_coupling_size_MHz": 0.234, "highest_NQR_line_MHz": 0.187}, "O1": {"Vzz_1e21_V_per_m2": -16.5, "asymmetry": 0.01, "isotope": "17O", "quadrupole_coupling_size_MHz": 10.2, "highest_NQR_line_MHz": 3.06}, "O2": {"Vzz_1e21_V_per_m2": -16.4, "asymmetry": 0.01, "isotope": "17O", "quadrupole_coupling_size_MHz": 10.2, "highest_NQR_line_MHz": 3.05}, "O3": {"Vzz_1e21_V_per_m2": -16.5, "asymmetry": 0.01, "isotope": "17O", "quadrupole_coupling_size_MHz": 10.2, "highest_NQR_line_MHz": 3.07}, "N1": {"Vzz_1e21_V_per_m2": -8.08, "asymmetry": 0.37, "Vzz_axis": "at 86° to the line to its nearest atom, an H", "isotope": "14N", "quadrupole_coupling_size_MHz": 3.99, "highest_NQR_line_MHz": 3.36}, "N2": {"Vzz_1e21_V_per_m2": -8.22, "asymmetry": 0.34, "Vzz_axis": "at 89° to the line to its nearest atom, an H", "isotope": "14N", "quadrupole_coupling_size_MHz": 4.06, "highest_NQR_line_MHz": 3.4}, "N3": {"Vzz_1e21_V_per_m2": -8.05, "asymmetry": 0.37, "Vzz_axis": "at 87° to the line to its nearest atom, an H", "isotope": "14N", "quadrupole_coupling_size_MHz": 3.98, "highest_NQR_line_MHz": 3.35}}}, "ground_state": {"method": "r²SCAN+rVV10", "program": "dft", "energy_above_hull_meV_per_atom": 143, "magnetic_order": "none"}, "notes_on_the_results": {"notes": ["By Löwdin's projections, N1's p orbital along the axis of Vzz holds 1.69 electrons, and the two across it 1.29 each on average; N2's p orbital along the axis of Vzz holds 1.69 electrons, and the two across it 1.29 each on average; N3's p orbital along the axis of Vzz holds 1.68 electrons, and the two across it 1.29 each on average. These counts move charge from anions to cations, so they compare only between sites with like neighbours, and to about 0.03 electron. In our tests such counts followed large changes of a gradient, but not always those of about 10%.", "The remaining notes are on the crystal's structure and ground state.", "Its volume ends 6% smaller than in the measured structure from which it began. The calculation leaves out thermal and zero-point expansion.", "In our tests on crystals of molecules, so narrow a gap in r²SCAN+rVV10 was typically 25 to 40% narrower than HSE06's, which may itself be too narrow."]}, "run_times": {"this_property": ["r²SCAN+rVV10 single point with electric field gradients (64 atoms, 72 k-points): 12 s on 16 vCPUs (AMD EPYC).", "r²SCAN+rVV10 single point (64 atoms, 72 k-points): 55 s on 16 vCPUs (Intel Xeon).", "Together these used 18 vCPU-minutes."]}}